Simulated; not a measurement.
{"step": "Ru(tmm)(CO)3* → Ru(CH2C(CH)CH2)(CO)3* + H*", "covered_by": "CO*, 15 in the cell, or 8.9 a nm²", "abbreviations": {"tmm": "trimethylenemethane, C4H6"}, "face": "Ru(10-15)", "about": "Part of a network of reactions for the thermal atomic layer deposition of Ru on itself. The slab was cut from the crystal at rev-vdW-DF2's lattice (a = 2.711, c = 4.276 Å), and is 7.2 Å thick, with its lowest 50% of atoms held. It has narrow (0001) terraces, between steps of both close-packed sorts. In rev-vdW-DF2's tests of this slab with Cl, CO and an adatom, a finer k-mesh than the energies' moved an energy of adsorption by up to 0.01 eV (0.6%), a wider cell (where the site was the same) by 0.01 eV (0.6%), and more held layers by 0.13 eV (7.0%), where the percentages are of those energies' mean size.", "method": "Plane-wave PAW DFT in our DFT code. rev-vdW-DF2 made the structures and vibrations, from starts that learned potentials proposed, and r²SCAN+rVV10, optB88-vdW and RPBE are single points on those structures. optB88-vdW is close kin to rev-vdW-DF2, so their agreement shows little. RPBE has no dispersion, so it binds large fragments too weakly, to the slab and to each other. A star marks what is adsorbed. Energies are electronic, with no zero-point energy unless they say so. PET-MAD ran with D3 dispersion. The slab is Ru100, with its lowest 50 atoms held, in a cell of 1.69 nm² by 25 Å, with a dipole correction. Its k-mesh is 2×2 shifted for structures and 2×2 shifted for energies, which are extrapolated from a Gaussian smearing of 0.2 eV. Each energy had a search for lower electronic states. rev-vdW-DF2's also tested for a magnet, and the other methods have spin only where it found one. In a bond or a structure the slab's atoms are marked (s) and the layer's (l), and z is from the slab's highest atom under the layer alone. Atoms count as bonded within 1.22 times the sum of their covalent radii plus 0.1 Å, and hollows of different stacking aren't told apart. Wavenumbers are with the slab held still, so by the reduced mass the stretch of a bond to one of its atoms is too low, by up to about half where that atom is much the lighter. The layer is held still too, so the stretch of a heavy atom's bond to one of its light atoms can be several times too low. The layer's copies are spectators, and whatever the equation names is added to them. Every structure has that same count, which stay whole on the slab but are arranged anew, and its energy is taken against the layer alone, as its own search arranged it, which needn't be the lowest way. What is added can squeeze the spectators into the rest of a small cell, which can cost more than on a wide face at this coverage. Only a metal atom that is added, bare or in a complex, may bond to spectators, and not if one of its ligands is their like. Any other bond to one counts as another species, and so as another step. Whether such a layer would form, or last at a process's temperature, isn't tested here. Each reactant and product is at its lowest found, in a cell of its own with the whole layer. But Ru(tmm)(CO)3* was sought by landing the free molecule, so a lower form may lie behind a barrier. A path may pass through such a form, and the values still count from the given one.", "the_layer_alone_in_rev-vdW-DF2": {"copies_by_their_bonds": {"C to 2 Ru": 7, "C to 1 Ru": 3, "C to 3 Ru": 3, "C to 4 Ru; O to 1 Ru": 1, "C to 3 Ru; O to 1 Ru": 1}}, "search": "The learned potential PET-MAD began 18 scans and 40 guesses with the bonds half made, tried tops in 64 further arrangements of the spectators, and refined the lowest. Another search began from a low pose of Ru(tmm)(CO)3* that DFT had relaxed. DFT tried only the lowest few paths, and a lower one may exist. Moves between sites, of the spectators too, are taken to be faster than the step.", "known_errors": ["Against 15 barriers of small molecules on Ru, Rh, Ir and NiAl, derived from measurements (three are those of functionals that match molecular beams, one of them RPBE), the mean absolute error was 0.41 eV (46% of the mean size) in rev-vdW-DF2, 0.50 (55%) in r²SCAN+rVV10, 0.35 (39%) in optB88-vdW and 0.16 (18%) in RPBE. On average rev-vdW-DF2 put the 7 from the gas 0.56 eV (77%) too low, the 5 splittings on the surface 0.29 eV (31%) too low and the 3 recombinations 0.28 eV (22%) too high. In rev-vdW-DF2, 29 differences between them of over 0.2 eV (0.87 on average) were 58% off, and 86% had the right sign. So rev-vdW-DF2 missed our pass mark (0.2 eV and 25%, with differences under 50% off and 85% right in sign). RPBE met it. Trends between faces are barely tested. No measured case had a halogen, a precursor or a large ligand, or was on Mo or a silicide.", "In all 26 whole reactions that were checked against tabulated enthalpies (of metal halides, carbonyls and RuO₄), all four methods put the way from the gaseous precursor to the film too far uphill, by a mean 1.6 to 1.9 eV a molecule (47% to 57% of the mean size). Their spread doesn't show this error, and how it's shared among the steps is unknown.", "That check is of clean faces. Among spectators only two values were checked, water's binding among O on Ru and CO's barrier to burning among O on Rh (with 0.44 of a layer, against the measured 0.5), and the mean absolute error was 0.18 eV (20% of the mean size) in rev-vdW-DF2, 0.33 (37%) in r²SCAN+rVV10, 0.18 (21%) in optB88-vdW and 0.27 (30%) in RPBE. These are too few for a pass.", "A lower arrangement may exist. A fragment that is no step's reactant has seldom had such a start.", "Of 161 random states and tops on covered faces, a search twice as long from another seed found one lower by over 0.1 eV for 29 (18%), by 1.12 eV at most, and only a higher one for 25. It found one for 1 of the 2 that had none.", "In 14 random cases with no spin in the narrower cells, VASP's r²SCAN+rVV10 gave the saddles' heights over their two ends within 0.008 eV of this program's on average (1.0% of their mean size), and 0.04 eV at worst."], "outcome": "The top is a saddle that was converged on DFT's forces, with a negative curvature along its mode. DFT relaxations from its two sides gave the structures before and after it. Those could stop at 0.05 eV/Å, so either may be a shelf and no true minimum.", "top_above_the_reactants_eV": {"covered": {"rev-vdW-DF2": 1.04, "r²SCAN+rVV10": 1.11, "optB88-vdW": 1.16, "RPBE": 1.39, "range": "0.35 eV, 30% of their mean size (0.12 eV without RPBE)"}, "clean": {"r²SCAN+rVV10": 0.73, "optB88-vdW": 0.83, "RPBE": 0.84}}, "top_above_the_free_molecule_eV": {"covered": {"r²SCAN+rVV10": -2.54, "optB88-vdW": -1.36, "RPBE": 2.8, "signs": "differ, but only by RPBE's"}, "clean": {"rev-vdW-DF2": -4.06, "r²SCAN+rVV10": -4.7, "optB88-vdW": -3.76, "RPBE": -1.39}}, "rise_of_the_top_from_the_clean_face_eV": {"r²SCAN+rVV10": 2.16, "optB88-vdW": 2.39, "RPBE": 4.19, "signs": "agree"}, "entrance": "PET-MAD pressed the molecule through the layer onto the slab and lifted it off in several ways, and DFT relaxed only the highest point of the lowest one or two, with the height of its centre held and springs that keep its bonds from stretching far, which can raise it. A point whose layer then moved by over 0.8 Å is passed over, so the easiest way in may be lower. It lay 3.6 Å from the slab, and at 0.02 eV against the free molecule in rev-vdW-DF2. So no clear barrier over the gas was seen, but the potential may hide one further in. The layer moved by up to 0.3 Å in that relaxation, so a point further in may lie higher.", "rates": {"about": "By transition-state theory, at kT/h over the highest in free energy of the top and the two sides, with no tunnelling, diffusion or count of equivalent paths. Where two fragments meet, a constant is per site, and is to be multiplied by both coverages. The adsorbate's atoms vibrate harmonically on a rigid slab, with imaginary modes and those under 50 cm⁻¹ raised to that, which understates the entropy of what is loosely bound. They leave out the layer's own vibrations and the entropy of its arrangements. The products apart have no energy here, so no rise to them is counted.", "°C": [200, 300, 400], "forward": {"rev-vdW-DF2_zero_point_change_to_the_top_eV": -0.14, "rev-vdW-DF2_prefactor_over_the_top_at_300_°C_per_s": "7.7e+12", "log10_rate_constant_per_s": {"rev-vdW-DF2": [3.3, 5.0, 6.2], "r²SCAN+rVV10": [2.5, 4.3, 5.7], "optB88-vdW": [2.0, 4.0, 5.4], "RPBE": [-0.4, 1.9, 3.6], "range": [3.7, 3.1, 2.6], "range_without_RPBE": [1.3, 1.0, 0.8]}}, "from_the_gas": {"about": "Of an ideal gas that is trapped at every collision, and then either leaves or takes this step, on 15 sites a nm². It assumes a free way to where the path begins, which may be a ready hole in the layer, so the real chance may be orders of magnitude lower.", "collisions_per_site_and_s_at_10_Pa": [5200.0, 4700.0, 4400.0], "log10_chance_per_collision_if_the_way_in_is_free": {"rev-vdW-DF2": [0.0, 0.0, 0.0], "r²SCAN+rVV10": [0.0, 0.0, 0.0], "optB88-vdW": [0.0, 0.0, 0.0], "RPBE": [-36.3, -31.2, -27.5], "range": [36.3, 31.2, 27.5], "range_without_RPBE": [0.0, 0.0, 0.0]}}}, "in_rev-vdW-DF2": {"apart": {"Ru(tmm)(CO)3*": "Ru to 5 Ru; C to 1 Ru (×4); C to 2 Ru; O to 1 Ru"}, "along_the_path": {"before": {"eV_against_the_top_on_the_structures_mesh": -0.81, "parting_C6–H8_Å": 1.11, "bonded": "Ru to 5 Ru; C to 1 Ru (×4); C to 3 Ru; O to 1 Ru"}, "top": {"eV_against_the_top_on_the_structures_mesh": 0.0, "parting_C6–H8_Å": 1.71, "bonded": "Ru to 5 Ru; C to 1 Ru (×3); C to 2 Ru; H to 1 Ru; C to 3 Ru; O to 1 Ru"}, "after": {"eV_against_the_top_on_the_structures_mesh": -0.09, "parting_C6–H8_Å": 2.17, "bonded": "Ru to 5 Ru; C to 1 Ru (×3); C to 2 Ru; H to 1 Ru; C to 3 Ru; O to 1 Ru"}}, "at_the_top": {"bonds_to_the_slab_Å": {"Ru1–Ru(s)": [2.69, 2.78, 2.78, 2.88, 2.89], "C5–Ru(s)": [2.27], "C6–Ru(s)": [2.0, 2.36], "H8–Ru(s)": [1.63], "C9–Ru(s)": [2.22], "C12–Ru(s)": [2.0], "C16–Ru(s)": [2.21, 2.27, 2.28], "O17–Ru(s)": [2.14]}, "own_bonds_Å": {"Ru1–C2": 2.24, "C2–C5": 1.47, "C5–C6": 1.43, "C5–C9": 1.43, "Ru1–C12": 2.15, "C12–O13": 1.18, "Ru1–C14": 1.9, "C14–O15": 1.15, "Ru1–C16": 1.94, "C16–O17": 1.24}, "bader_charge_e": -0.7, "bader_charges_e": {"Ru1": 0.53, "C2": -0.11, "C5": -0.05, "C6": -0.26, "C9": -0.13, "C12": 0.75, "O13": -1.07, "C14": 0.98, "O15": -1.06, "C16": 0.42, "O17": -1.08}, "work_function_eV": {"the_layer_alone": 6.63, "with_it": 6.28}, "wavenumbers_cm-1": "680i 89 103 107 125 138 145 156 181 216 223 256 269 318 321 331 385 401 408 427 433 466 474 484 488 539 582 632 664 729 802 827 890 937 982 1049 1066 1111 1304 1346 1439 1452 1464 1820 1921 2015 3006 3025 3092 3096 3182", "to_the_nearest_spectators_Å": ["H11–O(l) 2.03", "H8–C(l) 2.49", "O17–C(l) 2.72"]}}, "notes": ["In RPBE the reactant lies above the free molecule at this structure, so barriers and rates from that state mean little there."], "doubts": ["Some of these results are doubtful; see the notes after them."], "notes_on_the_results": {"doubts": ["In rev-vdW-DF2 1 of 5 starts of Ru(tmm)(CO)3* didn't stay as they were. The lowest of those became Ru(tmm)(CO)2* + CO*, 0.77 eV above the given state, which may be short-lived.", "On PET-MAD 10 of 64 starts of Ru(tmm)(CO)3* on the clean face broke up, so it may split as it lands. Its state is only the lowest that stayed whole."]}, "run_times": ["a search for a fragment's layers with the learned potential PET-MAD (170 atoms): 7,143 s on 16 vCPUs (AMD EPYC).", "anneals by molecular dynamics, and relaxations with a learned potential, and not DFT (130 atoms): 87 s on one shared H100.", "relaxations with a learned potential, and not DFT (130 atoms): 2 s on one shared H100.", "rev-vdW-DF2 relaxation of a slab in our DFT code, 4 runs (130 atoms): 490 to 1,223 s each on 16 vCPUs (Intel Xeon).", "rev-vdW-DF2 single point on a slab in our DFT code, with a search for lower electronic states, 3 runs (130 to 147 atoms): 95 to 1,067 s each on 16 vCPUs (Intel Xeon).", "a search for a fragment's poses with the learned potential PET-MAD (117 atoms): 899 s on 16 vCPUs (AMD EPYC).", "a search for a step's saddles with the learned potential PET-MAD, 3 runs (117 to 147 atoms): 1,086 to 3,207 s each on 16 vCPUs (AMD EPYC, Intel Xeon).", "a search for a fragment's poses among spectators with the learned potential PET-MAD (147 atoms): 1,918 s on 16 vCPUs (AMD EPYC).", "rev-vdW-DF2 search for a saddle and its ends in our DFT code, with the learned potential PET-MAD choosing the steps, 2 runs (147 atoms): 2,492 to 3,769 s each on 16 vCPUs (Intel Xeon).", "r²SCAN+rVV10 single point on a slab in our DFT code, with a search for lower electronic states, 2 runs (130 to 147 atoms): 406 to 533 s each on 16 vCPUs (Intel Xeon).", "optB88-vdW single point on a slab in our DFT code, with a search for lower electronic states, 2 runs (130 to 147 atoms): 94 to 159 s each on 16 vCPUs (AMD EPYC, Intel Xeon).", "RPBE single point on a slab in our DFT code, with a search for lower electronic states, 2 runs (130 to 147 atoms): 64 to 205 s each on 16 vCPUs (AMD EPYC, Intel Xeon).", "rev-vdW-DF2 force constants of an adsorbate by finite differences in our DFT code, 3 runs (147 atoms): 1,307 to 2,400 s each on 16 vCPUs (AMD EPYC, Intel Xeon)."]}